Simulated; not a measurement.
{"formula": "Mg5In2Ga2", "space_group": "Cmce", "property": "electric field gradients and quadrupole couplings", "method": {"name": "r²SCAN", "program": "dft", "known_error": "In our tests on 74 crystals, 83 quadrupole couplings of various elements lay typically 10% from the measured ones, and within 25% four times in five, though small ones can be far off."}, "notes": ["The gradients are for atoms at rest. Vzz is the tensor's principal value of largest size. A coupling is the size of eQVzz/h, for the isotope's tabulated quadrupole moment Q (Stone, IAEA, INDC(NDS)-0833, 2021). A site's number counts its element's sites in the structure's order.", "Spin–orbit coupling is left out, which can move the gradients at and beside In. In our tests it moved some heavy elements' by next to nothing, and Bi's in Bi₂Se₃ by over half."], "caution": "Some of these results are doubtful; see the notes after them.", "values": {"sites": {"Mg1": {"Vzz_1e21_V_per_m2": 2.31, "asymmetry": 0.03, "isotope": "25Mg", "quadrupole_coupling_size_MHz": 11.1, "highest_NQR_line_MHz": 3.33}, "Mg2": {"Vzz_1e21_V_per_m2": -0.71, "asymmetry": 0.57, "isotope": "25Mg", "quadrupole_coupling_size_MHz": 3.44, "highest_NQR_line_MHz": 0.977}, "In": {"Vzz_1e21_V_per_m2": -9.12, "asymmetry": 0.6, "isotope": "115In", "quadrupole_coupling_size_MHz": 170, "highest_NQR_line_MHz": 27.5}, "Ga": {"Vzz_1e21_V_per_m2": 1.36, "asymmetry": 0.28, "Vzz_axis": "at 90° to its shortest bond (to Ga)", "isotope": "69Ga", "quadrupole_coupling_size_MHz": 5.61, "highest_NQR_line_MHz": 2.84}}}, "structure": {"cell": {"a": 16.815, "b": 6.858, "c": 6.836}, "sites": [["Mg", "4a", 0, 0, 0], ["Mg", "16g", 0.1212, 0.1745, 0.3248], ["In", "8d", 0.2297, 0, 0], ["Ga", "8f", 0, 0.1294, 0.6291]], "relaxed_in": "r²SCAN", "starting_structure": "a calculated one from the Alexandria database"}, "ground_state": {"method": "r²SCAN", "program": "dft", "energy_above_hull_meV_per_atom": 54, "magnetic_order": "none"}, "notes_on_the_results": {"notes": ["By Löwdin's projections, Ga's p orbital along the axis of Vzz holds 1.11 electrons, and the two across it 1.10 each on average. These counts move charge from anions to cations, so they compare only between sites with like neighbours, and to about 0.03 electron. In our tests an imbalance of under 0.2 electron followed the gradient poorly.", "At Mg1, Mg2 and In, a coarser mesh of k-points may change the gradient by up to a quarter, or by 0.04 × 10²¹ V/m² where it is small."]}, "run_times": {"this_property": ["r²SCAN single point with electric field gradients, 2 runs (18 atoms): 7 s (216 k-points) and 25 s (504 k-points) on 16 vCPUs.", "r²SCAN single point (18 atoms, 216 k-points): 11 s on 16 vCPUs (AMD EPYC).", "Together these used 11 vCPU-minutes."]}}